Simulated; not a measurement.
{"property": "how strain changes a hop's barrier", "host": "zinc-blende InP", "formula": "InP", "defect": "an interstitial O", "symbol": "O_i", "method": "Plane-wave PAW DFT, in a supercell of 256 sites with one k-point away from Γ, Gaussian smearing of 0.01 eV and no symmetry, at 0 K and without vibrations, dispersion or spin–orbit coupling. The starts are the lowest form and the highest saddle of the lowest path for long-range travel that a search with elastic bands had found in r²SCAN, without strain and with an older build. r²SCAN relaxed the atoms to 0.005 eV/Å without strain, and to 0.01 at each strain of the series. The saddle, to twice those forces, came from a minimum-mode search that tested its curvature and order once but not its ends, and was mostly followed by relaxations across that mode and our own Newton steps along it. HSE06 and PBEsol each moved the atoms again, without strain. Each method has its own lattice and elastic constants, and its cutoff's middle is 570 eV in r²SCAN, 510 eV in HSE06 and 510 eV in PBEsol. Each relaxed cell was searched for lower electronic states. A strained one starts from the unstrained structure and magnetic order, so another form may come lower under strain. Dipoles come from the stress less the perfect supercell's, averaged over the defect's own symmetry.", "known_error": "This kind missed its check against measurements. The main methods missed five measured migration volumes, all small, by 93% of their mean size on average. Only one was in a host with a gap, germanium, where r²SCAN has the right sign but over twice the size. No saddle's anisotropy was checked. A migration volume can depend on the supercell's size, mostly in oxides and Ge. In r²SCAN a larger supercell changed 13 of 77 migration volumes by over 10% and 0.5 Å³, with a median of 19% among those. Ten of them were among the 32 in oxides, and two among the five in Ge.", "definitions": "Strain and stress are positive in tension. The conventional cell's a lies along x and its b in the plane of x and y, and tensors are listed as xx, yy, zz, yz, xz and xy. The elastic dipole is minus the formation energy's slope in the strain, with the atoms' chemical potentials fixed. The relaxation volume is that energy's slope in the pressure, where 1 Å³ is 6.24 meV/GPa. It's the crystal's change of volume at a fixed number of sites. An atom's listed neighbours are only its nearest, and may leave out bonds that are over about a tenth longer. The barrier is the saddle's energy over the lowest form's, which needn't lie beside it, and leaves out the defect's formation. The migration dipole is the saddle's less the mean over the lowest form's orientations, and a positive migration volume means that pressure raises the barrier. Under biaxial strain the crystal is a film on the named plane with a free face, and under uniaxial stress a bar along the named direction with free sides, both by linear elasticity. Slopes are for the printed orientation under each equivalent plane or direction. The series takes at each sign the one that lowers the energy most, as if the defect could turn, and does so for the form and the saddle separately, so it gives the easiest copy of this hop, which needn't be enough for long-range travel. The barrier's slopes hold only while a strain splits the lowest form's orientations by less than kT.", "notes": ["This charge needn't be the stable one at a given Fermi level."], "host_crystal": {"space_group": "F-43m", "a_b_c_Å": {"r²SCAN": [5.907, 5.907, 5.907], "HSE06": [5.902, 5.902, 5.902], "PBEsol": [5.878, 5.878, 5.878]}, "volume_per_atom_Å3": {"r²SCAN": 25.76, "HSE06": 25.7, "PBEsol": 25.39}, "bulk_modulus_GPa": {"r²SCAN": 68, "HSE06": 69, "PBEsol": 67}, "elastic_constants_in_r²SCAN_GPa": {"C11": 98, "C12": 53, "C44": 46}, "band_gap_eV": {"r²SCAN": 1.03, "HSE06": 1.36, "PBEsol": 0.57}, "gap_under_pressure_meV_per_GPa": {"r²SCAN": 85.4, "HSE06": 88.6, "PBEsol": 80.3}}, "lowest_form": {"charge": 0, "net_spin_μB": 0, "structure_in_r²SCAN": {"point_group_within_0.04_Å": "m", "in_words": "One O lies between the sites, with 1 P at 1.58 Å and 1 In at 2.05 Å. The host's other largest moves are In by 0.55 Å and P by 0.38 Å.", "nearest_atoms_Å": ["O 0.00 0.00 0.00", "P 1.27 0.67 -0.67", "In -0.65 -1.37 1.38"]}, "Bader_charges_and_volumes_in_r²SCAN": "O -1.50 e and 17.3 Å³; the perfect host's In +0.97 e and 21.6 Å³; the perfect host's P -0.97 e and 30.0 Å³", "elastic_dipole_eV": {"r²SCAN": [5.1, 6.3, 6.3, -3.4, -2.6, 2.6], "HSE06": [5.4, 6.5, 6.5, -3.5, -2.7, 2.7], "PBEsol": [4.8, 6.0, 6.0, -3.2, -2.3, 2.3]}, "relaxation_volume_Å3": {"r²SCAN": 13.8, "HSE06": 14.3, "PBEsol": 13.4}}, "saddle": {"charge": 0, "net_spin_μB": 0, "structure_in_r²SCAN": {"point_group_within_0.04_Å": "mm2", "in_words": "One O lies between the sites, with 1 In at 2.03 Å and 2 P at 2.06 Å. The host's other largest moves are In by 0.57 Å.", "nearest_atoms_Å": ["O 0.00 0.00 0.00", "In 0.00 0.00 -2.03", "P 1.46 -1.46 0.12", "P -1.46 1.46 0.12"]}, "Bader_charges_and_volumes_in_r²SCAN": "O -1.03 e and 14.5 Å³", "elastic_dipole_eV": {"r²SCAN": [3.4, 3.4, 6.5, 0.0, 0.0, 0.1], "HSE06": [3.4, 3.4, 6.9, 0.0, 0.0, 0.3], "PBEsol": [3.2, 3.2, 6.3, 0.0, 0.0, 0.3]}, "relaxation_volume_Å3": {"r²SCAN": 10.4, "HSE06": 10.5, "PBEsol": 10.2}}, "hop": {"largest_moves_between_its_ends": "O by (1.8, -1.8, 0.0) Å and In by (-0.6, 0.6, 0.0) Å", "barrier_eV": {"r²SCAN": 2.26, "HSE06": 2.47, "PBEsol": 1.92}, "migration_dipole_eV": {"r²SCAN": [-2.5, -2.5, 0.7, 0.0, 0.0, 0.1], "HSE06": [-2.8, -2.8, 0.7, 0.0, 0.0, 0.3], "PBEsol": [-2.4, -2.4, 0.7, 0.0, 0.0, 0.3]}, "migration_volume_Å3": {"r²SCAN": -3.4, "HSE06": -3.8, "PBEsol": -3.2}, "slopes_of_the_barrier": {"meV_per_%_of_biaxial_strain": {"(0 0 1)": {"r²SCAN": 57, "HSE06": 64, "PBEsol": 56}, "(0 1 0), (1 0 0)": {"r²SCAN": -9, "HSE06": -9, "PBEsol": -10}}, "meV_per_%_of_strain_under_uniaxial_stress": {"[1 1 0]": {"r²SCAN": 27, "HSE06": 29, "PBEsol": 25}, "[1 -1 0]": {"r²SCAN": 30, "HSE06": 35, "PBEsol": 30}, "[1 0 -1], [0 1 1], [0 1 -1], [1 0 1]": {"r²SCAN": -4, "HSE06": -5, "PBEsol": -5}}}, "classical_rates_with_an_assumed_prefactor_of_1e13_per_s": {"at_400_°C": {"log10_of_hops_per_s": {"r²SCAN": -3.9, "HSE06": -5.5, "PBEsol": -1.4}, "factor_at_1_GPa_of_pressure": {"r²SCAN": 1.4, "HSE06": 1.5, "PBEsol": 1.4}, "range_of_the_methods_in_decades": 4.1}}}, "agreement_of_the_methods": "Each of the defect's volumes and slopes has 3 methods. Of the 7 that aren't close to zero, they agree on every sign, and their range is a median 12% of the largest size.", "series_in_r²SCAN": {"hydrostatic_pressure": {"volume_change_%": [-1.5, 0.0, 1.5], "pressure_GPa": [1.06, 0.0, -0.99], "lowest_form": {"change_in_formation_energy_meV": [89, 0, -87], "mean_distance_from_O_to_its_1_nearest_P_Å": [1.581, 1.58, 1.579]}, "saddle": {"change_in_formation_energy_meV": [67, 0, -66], "mean_distance_from_O_to_its_1_nearest_In_Å": [2.028, 2.029, 2.031]}, "barrier_eV": [2.238, 2.259, 2.281]}, "biaxial_strain_on_(0 0 1)_unless_another_is_named": {"strain_%": [-2.0, -1.0, 0.0, 1.0, 2.0], "stress_GPa": [-1.98, -0.96, 0.0, 0.9, 1.75], "volume_change_per_unit_strain": 0.91, "lowest_form": {"plane": ["(0 0 1)", "(0 0 1)", null, "(1 0 0)", "(1 0 0)"], "change_in_formation_energy_meV": [85, 44, 0, -70, -140], "mean_distance_from_O_to_its_1_nearest_P_Å": [1.582, 1.581, 1.58, 1.58, 1.58]}, "saddle": {"plane": ["(0 0 1)", "(0 0 1)", null, "(0 1 0)", "(0 1 0)"], "change_in_formation_energy_meV": [-9, -4, 0, -64, -132], "mean_distance_from_O_to_its_1_nearest_In_Å": [2.031, 2.03, 2.029, 2.031, 2.033]}, "barrier_eV": [2.165, 2.211, 2.259, 2.265, 2.268]}, "uniaxial_stress_along_[1 1 0]_unless_another_is_named": {"strain_%": [-1.0, 0.0, 1.0], "stress_GPa": [-0.94, 0.0, 0.91], "volume_change_per_unit_strain": 0.45, "lowest_form": {"direction": ["[1 -1 0]", null, "[0 1 -1]"], "change_in_formation_energy_meV": [-4, 0, -69], "mean_distance_from_O_to_its_1_nearest_P_Å": [1.58, 1.58, 1.579]}, "saddle": {"direction": ["[1 -1 0]", null, "[1 0 -1]"], "change_in_formation_energy_meV": [-4, 0, -32], "mean_distance_from_O_to_its_1_nearest_In_Å": [2.031, 2.029, 2.03]}, "barrier_eV": [2.259, 2.259, 2.296]}}, "run_times": ["r²SCAN relaxation and search for lower states of the perfect supercell, in the DFT code (256 atoms): 238 s on 32 vCPUs (AMD EPYC).", "r²SCAN relaxation and search for lower states, in the DFT code (257 atoms): 259 s on 32 vCPUs (AMD EPYC).", "r²SCAN relaxations and searches for lower states under strain of the perfect supercell, in the DFT code, 7 runs (256 atoms): 348 to 839 s each on 32 vCPUs (AMD EPYC).", "r²SCAN relaxations and searches for lower states under strain, in the DFT code (257 atoms): 1,939 s on 32 vCPUs (AMD EPYC).", "r²SCAN saddle search and search for lower states, in the DFT code (257 atoms): 1,568 s on 32 vCPUs (AMD EPYC).", "r²SCAN saddle searches and searches for lower states under strain, in the DFT code (257 atoms): 3,731 s on 32 vCPUs (AMD EPYC).", "HSE06 relaxation and search for lower states of the perfect supercell, in the DFT code (256 atoms): 87 s on one H200.", "HSE06 relaxation and search for lower states, in the DFT code (257 atoms): 116 s on one H200.", "HSE06 saddle search and search for lower states, in the DFT code (257 atoms): 112 s on one H200.", "PBEsol relaxation and search for lower states of the perfect supercell, in the DFT code (256 atoms): 143 s on 32 vCPUs (AMD EPYC).", "PBEsol relaxation and search for lower states, in the DFT code (257 atoms): 181 s on 32 vCPUs (AMD EPYC).", "PBEsol saddle search and search for lower states, in the DFT code (257 atoms): 180 s on 32 vCPUs (AMD EPYC)."]}